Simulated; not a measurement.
{"formula": "YNiSi3", "space_group": "Cmmm", "property": "relaxed structure and ground state", "method": {"name": "B3LYP", "program": "dft", "in_general": "The crystal is relaxed with density functional theory in a plane-wave PAW code, using B3LYP, a hybrid functional that was fitted to molecules, with a fifth of exact exchange, with spin. DFT starts from a learned potential's guess (PET-MAD or PET-OMat) where that lies near the starting structure, and from the starting structure too where the guess goes far. A few collinear magnetic orders are tried wherever a moment survives, and the relaxation keeps the starting symmetry unless such an order lowers it. All this is at 0 K, for perfectly ordered crystals, without zero-point energy, spin–orbit coupling, a Hubbard U or long-range dispersion forces. Here r²SCAN relaxes each crystal first and searches its magnetic orders. B3LYP then relaxes it again on a coarser k-mesh, and its energy is corrected to the usual mesh by the change that r²SCAN shows between the two. In HSE06, where we tested it, that leaves an error of about 2 meV per atom in an insulator, and up to 20 in a metal. Where both functionals give a crystal no moments and a gap of over 0.15 eV, and r²SCAN shows that the coarser mesh displaces its structure, that is corrected in the same way.", "caveats": ["Elemental Ni's magnetic order and energy are in doubt, since its d orbitals have several states. In our tests in HSE06, a ferromagnet of lower symmetry lay 0.05 eV per atom below the cubic one that was compared."]}, "notes": ["B3LYP began from r²SCAN's result, and ran on a coarser k-mesh. Its energy is corrected to the usual mesh by the change that r²SCAN shows between the two, which in a metal leaves it uncertain by 5 to 20 meV per atom.", "Elemental Ni's magnetic order and energy are in doubt, since its d orbitals have several states. In our tests in HSE06, a ferromagnet of lower symmetry lay 0.05 eV per atom below the cubic one that was compared."], "structure": {"cell": {"a": 3.965, "b": 21.032, "c": 4.009}, "sites": [["Y", "4i", 0, 0.1688, 0], ["Ni", "4j", 0, 0.3911, 0.5], ["Si", "4i", 0, 0.444, 0], ["Si", "4j", 0, 0.0562, 0.5], ["Si", "4j", 0, 0.2824, 0.5]], "relaxed_in": "B3LYP", "starting_structure": "a calculated one from the Materials Project", "before_relaxation": {"space_group": "Cmmm", "cell": {"a": 3.916, "b": 20.938, "c": 3.96}, "sites": [["Y", "4i", 0, 0.1688, 0], ["Ni", "4j", 0, 0.3902, 0.5], ["Si", "4i", 0, 0.4438, 0], ["Si", "4j", 0, 0.0562, 0.5], ["Si", "4j", 0, 0.2825, 0.5]]}}, "values": {"volume_Å3_per_atom": 16.72, "density_g_per_cm3": 4.61, "formation_energy_eV_per_atom": -0.585, "band_gap_eV": 0.0, "magnetic_order": "none"}, "notes_on_the_results": {"notes": ["Relaxed YNiSi₃: space group Cmmm, 10 atoms in the primitive cell, 16.72 Å³ per atom, 4.61 g/cm³", "Neighbours: Y has 10 Si at 3.00 to 3.12 Å and 4 Ni at 3.09 Å. Ni has 5 Si (2 at 2.27 and 3 at 2.29 Å) and 4 Y at 3.09 Å. Si1 has 2 Ni at 2.29 Å, 1 Si at 2.36 Å and 2 Y at 3.09 Å [4 more Si at 2.82 Å]. Si2 has 2 Ni at 2.27 Å, 1 Si at 2.37 Å and 2 Y at 3.10 Å [4 more Si at 2.82 Å]. Si3 has 1 Ni at 2.29 Å, 2 Si at 2.41 Å and 6 Y (4 at 3.00 and 2 at 3.12 Å). The shortest Y–Y distance is 3.95 Å and Ni–Ni 3.96 Å.", "Formation energy: −0.585 eV per atom, from hcp Y (space group P6_3/mmc, antiferromagnetic in the lowest state that our search found in B3LYP, unlike the real metal), ferromagnetic fcc Ni (space group Fm-3m) and Si (space group Fd-3m).", "Magnetism: no moments. No lower state with moments came from a search in r²SCAN, or from a start with high spins in B3LYP.", "r²SCAN had relaxed the crystal to 16.25 Å³ per atom.", "Band gap (B3LYP): none, so it is a metal."]}, "run_times": {"this_calculation": ["r²SCAN single point, 7 runs (10 atoms): from 8 s (243 k-points, spin-polarised, light settings) to 22 s (560 k-points) on 4 vCPUs, summing to 90 s.", "r²SCAN relaxation, 2 runs (10 atoms): 15 s (240 k-points, 6 steps) and 34 s (560 k-points, 4 steps) on 4 vCPUs (Intel Xeon).", "B3LYP single point, 3 runs (10 atoms, 100 k-points): from 59 s to 4.7 min (spin-polarised) on 16 vCPUs (AMD EPYC), summing to 8.2 min.", "B3LYP relaxation (10 atoms, 100 k-points, 6 steps): 5.4 min on 16 vCPUs (AMD EPYC).", "Together these used 3.8 vCPU-hours."]}}